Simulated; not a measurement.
{"formula": "BaSrBiInO6", "space_group": "P4_2/nnm", "property": "electric field gradients and quadrupole couplings", "method": {"name": "r²SCAN", "program": "dft", "known_error": "In our tests on 74 crystals, 83 quadrupole couplings of various elements lay typically 10% from the measured ones, and within 25% four times in five, though small ones can be far off."}, "notes": ["The gradients are for atoms at rest. Vzz is the tensor's principal value of largest size. A coupling is the size of eQVzz/h, for the isotope's tabulated quadrupole moment Q (Stone, IAEA, INDC(NDS)-0833, 2021, and for Bi arXiv:2503.19488). A site's number counts its element's sites in the structure's order. The gradients are calculated with harder PAW data than usual, which can change the gradients at elements other than Bi by about a tenth.", "Spin–orbit coupling is left out, which can move the gradients at and beside Bi and In. In our tests it moved some heavy elements' by next to nothing, and Bi's in Bi₂Se₃ by over half.", "The remaining notes are on the crystal's structure and ground state.", "The gap of an oxide of Zn, Cd, In or tetravalent Sn in r²SCAN is often half the real one."], "caution": "Some of these results are doubtful; see the notes after them.", "values": {"sites": {"Ba": {"Vzz_1e21_V_per_m2": -13.4, "asymmetry": 0.5, "isotope": "137Ba", "quadrupole_coupling_size_MHz": 76.3, "highest_NQR_line_MHz": 39.7}, "Sr1": {"Vzz_1e21_V_per_m2": 14.5, "asymmetry": 0.0, "isotope": "87Sr", "quadrupole_coupling_size_MHz": 107, "highest_NQR_line_MHz": 17.8}, "Sr2": {"Vzz_1e21_V_per_m2": -4.35, "asymmetry": 0.0, "isotope": "87Sr", "quadrupole_coupling_size_MHz": 32.1, "highest_NQR_line_MHz": 5.35}, "Bi": {"Vzz_1e21_V_per_m2": 1.07, "asymmetry": 0.79, "Vzz_axis": "at right angles to c", "isotope": "209Bi", "quadrupole_coupling_size_MHz": 10.9, "highest_NQR_line_MHz": 1.72}, "In": {"Vzz_1e21_V_per_m2": 1.17, "asymmetry": 0.96, "isotope": "115In", "quadrupole_coupling_size_MHz": 21.9, "highest_NQR_line_MHz": 3.36}, "O1": {"Vzz_1e21_V_per_m2": 11.3, "asymmetry": 0.06, "isotope": "17O", "quadrupole_coupling_size_MHz": 6.98, "highest_NQR_line_MHz": 2.09}, "O2": {"Vzz_1e21_V_per_m2": 11.4, "asymmetry": 0.11, "isotope": "17O", "quadrupole_coupling_size_MHz": 7.07, "highest_NQR_line_MHz": 2.12}}}, "structure": {"origin_choice": 2, "cell": {"a": 8.419, "c": 8.307}, "sites": [["Ba", "4c", 0.25, 0.25, 0.25], ["Sr", "2a", 0.25, 0.75, 0.25], ["Sr", "2b", 0.75, 0.25, 0.25], ["Bi", "4e", 0, 0, 0.5], ["In", "4f", 0, 0, 0], ["O", "8m", 0.0377, 0.9623, 0.253], ["O", "16n", 0.0028, 0.7466, 0.9616]], "relaxed_in": "r²SCAN", "starting_structure": "a calculated one from the Materials Project"}, "ground_state": {"method": "r²SCAN", "program": "dft", "energy_above_hull_meV_per_atom": 13, "magnetic_order": "none"}, "notes_on_the_results": {"notes": ["By Löwdin's projections, Bi's p orbital along the axis of Vzz holds 0.57 electrons, and the two across it 0.56 each on average. These counts move charge from anions to cations, so they compare only between sites with like neighbours, and to about 0.03 electron. In our tests an imbalance of under 0.2 electron followed the gradient poorly.", "Where the asymmetry is near 1, Vzz's sign and axis say little.", "The remaining notes are on the crystal's structure and ground state.", "The crystal's relaxation began in space group Pnnn with 40 atoms in the primitive cell, and ended within 0.03 Å of the higher symmetry of space group P4_2/nnm.", "Learned potentials relaxed some other structures of this formula and put them higher, and DFT didn't calculate them, so one may still be lower."]}, "run_times": {"this_property": ["r²SCAN single point with electric field gradients (40 atoms, 96 k-points, 800 eV cutoff): 47 s on 16 vCPUs (AMD EPYC).", "r²SCAN single point (40 atoms, 96 k-points): 44 s on 16 vCPUs (AMD EPYC).", "Together these used 24 vCPU-minutes."]}}